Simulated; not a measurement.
{"formula": "TeSe4", "space_group": "Cc", "property": "spin–orbit splittings at the band edges", "method": {"name": "r²SCAN with spin–orbit coupling", "program": "dft", "known_error": "In our tests on 11 semiconductors with no atom heavier than tellurium, r²SCAN's split-off energies were typically 5% under the measured ones (in Carrier and Wei, arXiv:cond-mat/0403409), while its gaps are usually too narrow, and its spin splittings have had only one test against measurement (Sakano et al., arXiv:1205.3005)."}, "notes": ["The bands, and so the gap, were made self-consistent with spin–orbit coupling, with no atom moved.", "Coordinates of k are in the reciprocal axes of the conventional cell.", "The remaining notes are on the crystal's structure and ground state.", "Without spin–orbit coupling, a narrow gap in r²SCAN+rVV10 of a compound of Sb, Te, Hg or Tl can be too wide as well as too narrow."], "values": {"r²SCAN_gap_without_the_coupling_eV": 0.82, "r²SCAN_gap_with_the_coupling_eV": 0.72, "valence_top_at": "near k = (0.71, 0.42, −0.02)", "conduction_bottom_at": "near k = (1, 0.14, 0)", "valence_spin_splitting_meV": 68, "valence_spin_splitting_coefficient_α_eV_Å": 0.46, "conduction_spin_splitting_meV": 88}, "measured": ["Measured on Te0.2Se0.8 (alloy, P3121): band gap 1.53 eV (film, transmittance and reflectance)."], "structure": {"cell": {"a": 14.878, "b": 4.822, "c": 10.174, "beta": 118.16}, "sites": [["Te", "4a", 0, 0.2116, 0], ["Se", "4a", 0.0762, 0.4433, 0.7494], ["Se", "4a", 0.1505, 0.1501, 0.6499], ["Se", "4a", 0.3561, 0.4734, 0.5494], ["Se", "4a", 0.3942, 0.305, 0.7836]], "relaxed_in": "r²SCAN+rVV10", "starting_structure": "a calculated one from the Alexandria database"}, "ground_state": {"method": "r²SCAN+rVV10", "program": "dft", "energy_above_hull_meV_per_atom": 117, "magnetic_order": "none"}, "notes_on_the_results": {"notes": ["Without the coupling, neither edge is a threefold level that lies clear of the other bands, so no split-off energy is given.", "Spins at the valence edge: the band's two branches lie 68 meV apart. The edge lies 0.137 Å⁻¹ from the zone-boundary point k = (0.5, 0.5, 0), where time reversal makes them meet, and 27 meV higher than the band there. Near that point they part by 2αk, with a linear coefficient α of 0.46 eV Å roughly along [0 3 1], 0.17 roughly along [0 1 −1], and next to nothing at right angles to both. The edge's offset is partly in a direction with less splitting, and parts the levels only as 0.088 Å⁻¹ would at the largest α. The spins mix Rashba's pattern with a radial one. Their component along any one axis makes up at most 88% of their squared length, with each direction of k weighted by its splitting squared. The points that are equivalent to it, or nearly, have other axes, and over them all the share is 80%. Rashba's pattern makes up 19% of the spins' squared length, with the same weights.", "Spins at the conduction edge: the band's two branches lie 88 meV apart. The edge lies 0.181 Å⁻¹ from the zone-boundary point k = (1, 0, 0), where time reversal makes them meet, and 52 meV lower than the band there. Near that point they part by 2αk, with α of 0.76 eV Å roughly along [1 0 −3], 0.34 along [0 1 0], and next to nothing at right angles to both. But the edge lies in a direction in which they part far less, so it has been moved by something else, and no linear coefficient describes it."]}, "run_times": {"this_property": ["r²SCAN single point, 2 runs (10 atoms): 11 s (36 k-points) and 24 s (120 k-points) on 4 vCPUs (AMD EPYC).", "r²SCAN single point with band energies, 2 runs (10 atoms, 81 k-points): 11 s (bands at 51 k-points) and 23 s (bands at 113 k-points) on 16 vCPUs (AMD EPYC).", "r²SCAN+SOC single point with band energies (10 atoms, 48 k-points, with a search for the band edges over many further k-points): 89 s on 16 vCPUs (AMD EPYC).", "Together these used 35 vCPU-minutes."]}}